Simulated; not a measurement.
{"formula": "HfMn3Pt12", "space_group": "P4/mmm", "property": "magnetic ground state among collinear orders", "method": {"name": "r²SCAN", "program": "dft", "known_error": "On metals of V to Ni other than oxides and halides in our tests, it told rightly whether a magnet has a net moment or is an antiferromagnet in 82 of 96, made strong magnets' net moments 14% too large on average, and gave moments to 13 of 22 that have no magnetic order. Its competing phases and elements may have used any of our builds. Put on one zero, their energies agreed within 0.13 meV per atom in nine of ten, but about one magnetic run in fifty ended in another state."}, "notes": ["The moments are spins alone, and a site's is that within a sphere whose radius is about 0.4 of its atom's shortest bond.", "A label such as Mn1 counts that element's sites, in the structure's order.", "The values with spin–orbit coupling rest on a further run, with no atom moved and the spins started along c. All the others leave it out.", "The polarisation is averaged over about 0.1 eV.", "Moments that are too large can reverse the polarisation's sign, as they do in iron.", "In our tests r²SCAN made most magnetic metals' net moments too large, a few by over half. A weak moment can be several times too large, and even a large one may not be real."], "caution": "Some of these results are doubtful; see the notes after them.", "values": {"magnetic_order": "ferromagnetic", "kind_of_order_is_decided_in_this_method": true, "net_moment_μB_per_formula_unit": 13.91, "magnetisation_T": 0.66, "site_moments_μB": {"Mn1": 4.05, "Mn2": 4.11, "Pt1": 0.04, "Pt2": 0.25, "Pt3": 0.15, "Pt4": 0.09, "Pt5": 0.22}, "spin_polarisation_at_fermi_level_percent": 17, "with_spin_orbit": {"sizes_of_spin_moments_μB": {"Mn": 4.08, "Pt": {"from": 0.05, "to": 0.2}}, "net_spin_moment_μB_per_formula_unit": 13.67}, "without_it_on_the_same_k_points": {"sizes_of_spin_moments_μB": {"Mn": 4.1, "Pt": {"from": 0.05, "to": 0.22}}, "net_spin_moment_μB_per_formula_unit": 13.79}, "list_of_orders": [{"order": "parallel spins", "energy_meV_per_magnetic_atom": 0}, {"order": "spins opposed in none of the Mn1–Mn2 pairs at 3.85 Å, none of the Mn1–Mn1 pairs at 3.94 Å and all of the Mn2–Mn2 pairs at 8.01 Å", "energy_meV_per_magnetic_atom": 9.8}, {"order": "spins opposed in all of the Mn1–Mn2 pairs at 3.85 Å, none of the Mn1–Mn1 pairs at 3.94 Å and none of the Mn2–Mn2 pairs at 8.01 Å", "energy_meV_per_magnetic_atom": 42}]}, "structure": {"cell": {"a": 3.941, "c": 15.708}, "sites": [["Hf", "1a", 0, 0, 0], ["Mn", "1b", 0, 0, 0.5], ["Mn", "2g", 0, 0, 0.255], ["Pt", "1c", 0.5, 0.5, 0], ["Pt", "1d", 0.5, 0.5, 0.5], ["Pt", "2h", 0.5, 0.5, 0.2525], ["Pt", "4i", 0, 0.5, 0.1281], ["Pt", "4i", 0, 0.5, 0.3768]], "relaxed_in": "r²SCAN", "starting_structure": "a calculated one from the Alexandria database"}, "ground_state": {"method": "r²SCAN", "program": "dft", "energy_above_hull_meV_per_atom": 4}, "notes_on_the_results": {"notes": ["By their coarse meshes of k-points, the list's energies can be several meV off.", "This is the lowest state found from 14 collinear starts. The list's distances and energies, per Mn, are from rougher runs with fewer k-points, on the structure relaxed from parallel spins. With the full k-points, and relaxed only where that promised a gain, the best other state lies 9.0 meV per Mn higher. The list leaves out further states, from +46 up."]}}